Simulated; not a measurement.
{"formula": "K3CaHP2O8", "space_group": "C2/m", "property": "dielectric response", "method": {"name": "r²SCAN perturbation theory, at 0 K", "program": "dft", "known_error": "In our tests against measurements, in r²SCAN, electronic permittivities of main-group and closed-shell compounds were typically 4% too high (65 crystals), but no tested crystal was molecular or hydrogen-bonded."}, "notes": ["The indices and the reflectance, at normal incidence, hold well below the gap and above the vibrations, and the polarisability is by Clausius and Mossotti's relation. A single permittivity is a mean over directions, and the single index and the reflectance follow from the mean electronic permittivity. The principal indices are listed lowest first, and the birefringence is their spread.", "Tensors have x along a and y in the plane of a and b, and a Born tensor is that of the atom at its site's listed position, with a row for each direction of the field. An element's sites are numbered in the structure's order.", "The listed frequencies are harmonic, at Γ and transverse, with each degenerate set given once, and a negative one is imaginary. Stability away from Γ wasn't calculated.", "The remaining notes are on the crystal's structure and ground state.", "The gap in r²SCAN is typically 20 to 30% too narrow, by our tests."], "caution": "Some of these results are doubtful; see the notes after them.", "structure": {"cell": {"a": 9.881, "b": 5.725, "c": 7.398, "beta": 94.57}, "sites": [["K", "2a", 0, 0, 0], ["K", "4i", 0.331, 0, 0.3125], ["Ca", "2c", 0, 0, 0.5], ["H", "2b", 0, 0.5, 0], ["P", "4i", 0.3396, 0, 0.7529], ["O", "4i", 0.1847, 0, 0.7204], ["O", "4i", 0.3789, 0, 0.9627], ["O", "8j", 0.099, 0.2801, 0.3281]], "relaxed_in": "r²SCAN", "starting_structure": "a calculated one from the Materials Project"}, "values": {"static_permittivity": null, "electronic_permittivity": 2.47, "ionic_permittivity": null, "refractive_index": 1.57, "principal_refractive_indices": [1.556, 1.568, 1.592], "birefringence": 0.037, "reflectance_below_the_gap": 0.049, "electronic_polarisability_Å3_per_formula_unit": 16.4, "static_permittivity_tensor": null, "electronic_permittivity_tensor": [[2.51, 0, 0.05], [0, 2.46, 0], [0.05, 0, 2.45]], "born_charges_e": [{"site": "K1", "mean": 1.21, "tensor": [[1.13, 0, -0.07], [0, 1.26, 0], [-0.02, 0, 1.23]]}, {"site": "K2", "mean": 1.16, "tensor": [[1.16, 0, -0.02], [0, 1.16, 0], [-0.04, 0, 1.15]]}, {"site": "Ca", "mean": 2.59, "tensor": [[2.63, 0, 0.1], [0, 2.72, 0], [-0.12, 0, 2.42]]}, {"site": "H", "mean": 1.02, "tensor": [[2.13, 0, 0.6], [0, 0.29, 0], [1.31, 0, 0.65]]}, {"site": "P", "mean": 3.33, "tensor": [[3.32, 0, 0.28], [0, 3.3, 0], [0.11, 0, 3.37]]}, {"site": "O1", "mean": -1.71, "tensor": [[-2.51, 0, -0.41], [0, -1.28, 0], [-0.33, 0, -1.34]]}, {"site": "O2", "mean": -1.75, "tensor": [[-1.88, 0, -0.55], [0, -1.0, 0], [-0.83, 0, -2.36]]}, {"site": "O3", "mean": -1.72, "tensor": [[-1.51, -0.42, 0.2], [-0.47, -2.16, 0.49], [0.25, 0.47, -1.48]]}], "infrared_active_frequencies_cm-1": [-577, 82, 94, 111, 114, 140, 153, 160, 163, 172, 242, 253, 293, 387, 399, 547, 558, 604, 934, 1034, 1056, 1131, 1254, 1530], "permittivity_that_each_adds": null, "other_optical_frequencies_cm-1": [72, 97, 121, 132, 139, 166, 169, 201, 334, 400, 489, 560, 565, 675, 960, 1030, 1054, 1060], "highest_polar_longitudinal_frequency_cm-1": 1536}, "measured": ["Measured on HK3Ca(PO4)2 (phase not stated): refractive index 1.55 (at 589 nm, middle principal value).", "Measured on HK3Ca(PO4)2 (phase not stated): refractive index 1.575 (at 589 nm, greatest principal value).", "Measured on HK3Ca(PO4)2 (phase not stated): refractive index 1.538 (at 589 nm, least principal value)."], "ground_state": {"method": "r²SCAN", "program": "dft", "energy_above_hull_meV_per_atom": 0, "magnetic_order": "none"}, "notes_on_the_results": {"notes": ["The static permittivity is too unsure to count as a result. A vibration at Γ is imaginary, at 577i cm⁻¹, so in r²SCAN the crystal would distort, unless zero-point motion or heat holds it. The ions' response holds only at a minimum. Moving the atoms along the vibration at 577i cm⁻¹ would lower the space group to Cm. From the electrons and the real vibrations alone, the static permittivity would be 7.07 along b, and from 5.95 to 9.20 in the plane of a and c, with a mean of 7.40. That leaves out a polar vibration that came out imaginary or at zero, so a real crystal's value may be far higher for a field along that vibration's dipole.", "The lowest optical vibration's kinetic energy is 69% H, 17% P and 12% O, and the highest one's 96% H.", "A proton lies in a short hydrogen bond, which harmonic vibrations describe poorly.", "The structure's symmetry forbids piezoelectricity."]}, "run_times": {"this_property": ["r²SCAN DFPT Γ-point phonons, permittivity and Born charges with their ground state (15 atoms, 48 k-points, further k-points of its own for the field's response): 26 s on 16 vCPUs (Intel Xeon)."]}}